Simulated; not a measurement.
{"formula": "BaAlBi2", "space_group": "P4/nmm", "property": "orbital make-up of the electronic states", "method": {"name": "r²SCAN+rVV10, with Löwdin's projections of the states", "program": "our DFT code", "known_error": "In our tests on 61 crystals, our DFT code and VASP agreed within 0.05 eV on a centre and 1 point on a share nine times in ten, but another choice of orbitals often changes a share by 10 to 60% of itself, and typically moves a centre by 0.1 eV, or by 0.3 for an early metal's d and 0.7 for a metal's p."}, "notes": ["Our DFT code projects the states on free atoms' orbitals, made orthogonal by Löwdin's method, and our own script averages over energy, so counts and shares are approximate.", "A shell's centre is the mean energy of the middle 80% of its filled states, over all its element's atoms, and its marks are the means around their 10% and 90% points. Its count includes its share of the bonds, so a formally empty shell has one too.", "Energies are from the Fermi level, and states are counted down to −17 eV. A shell may have gaps between its marks, so its centre is a mean and needn't be a level. Weight in a distant band can pull a mark far out, and the centre too.", "Densities of states are of both spins, and are converged to about 5%, except beside narrow peaks and in dips. Those at the Fermi level are averaged over about 0.1 eV, so beside a steep edge they take in its tail.", "The rest of the states lies in shells that aren't named, such as most elements' outer s, or in no orbital, as between the atoms. Most metals' empty p shells aren't projected on, so their neighbours' counts and shares take in part of that weight.", "The empty d shell of Ba is projected on for the shares, and not for the counts.", "The d shell of Ba is wide enough to take in part of the neighbours' states, so its weight at the Fermi level can be too high.", "These states are calculated without spin–orbit coupling, which would split Ba 5p and Bi 6p."], "structure": {"origin_choice": 2, "cell": {"a": 5.067, "c": 10.813}, "sites": [["Ba", "2c", 0.25, 0.25, 0.3], ["Al", "2c", 0.25, 0.25, 0.8643], ["Bi", "2a", 0.75, 0.25, 0], ["Bi", "2c", 0.25, 0.25, 0.6234]], "relaxed_in": "r²SCAN+rVV10", "starting_structure": "a calculated one from the Alexandria database"}, "values": {"filled_shells": {"Ba 5p": {"electrons_per_atom": 6.0, "centre_eV": -13.83, "lower_mark_eV": -14.0, "upper_mark_eV": -13.6}, "Al 3p": {"electrons_per_atom": 2.1, "centre_eV": null, "lower_mark_eV": null, "upper_mark_eV": -1.0}, "Bi 6s": {"electrons_per_atom": 1.8, "centre_eV": -10.57, "lower_mark_eV": -12.3, "upper_mark_eV": -6.2}, "Bi 6p": {"electrons_per_atom": 3.8, "centre_eV": -2.07, "lower_mark_eV": -5.3, "upper_mark_eV": -0.5}}, "states_at_the_fermi_level_per_eV_per_atom": 0.41, "mean_states_per_eV_per_atom_in_ranges_from_the_fermi_level": {"−1.5 to 0 eV": 0.69, "−0.3 to 0 eV": 0.49, "0 to 0.3 eV": 0.31, "0 to 1.5 eV": 0.27}, "shares_at_the_fermi_level_percent": {"Bi 6p": 73, "Ba 5d": 10, "Al 3p": 9, "Bi 6s": 2, "the rest": 7}, "states_at_the_fermi_level_per_eV_per_atom_of_its_element": {"Ba 5d": 0.16, "Al 3p": 0.15, "Bi 6s": 0.014, "Bi 6p": 0.6}}, "ground_state": {"method": "r²SCAN+rVV10", "program": "our DFT code", "energy_above_hull_meV_per_atom": 98, "magnetic_order": "none"}, "notes_on_the_results": {"notes": ["Part of Al 3p lies far down, among the s bands, which pull its lower mark down to −11.5 eV, and can pull its centre too, which comes out at −4.10 eV, so neither is given as a value.", "Within 1.5 eV of the Fermi level the density of states, per eV and atom and averaged over about 0.1 eV, is highest (1.06) at −0.85 eV. It stays above half of that from −1.73 to −0.33 eV, which reaches beyond those 1.5 eV. Within 1.5 eV of the Fermi level it is lowest (0.20) at +0.40 eV."]}, "run_times": {"this_property": ["Our DFT code, r²SCAN+rVV10 single point with density of states, 2 runs (8 atoms, 196 k-points, 1,014-point k-mesh for the density of states): 30 to 31 s each on 16 vCPUs (Intel Xeon).", "Of these, the runs added for the analysis of the shells (methods run: r²SCAN+rVV10) used 8.0 vCPU-minutes.", "Of these, the runs added for the analysis of the Fermi level (methods run: r²SCAN+rVV10) used 8.3 vCPU-minutes.", "A calculation may also rest on runs that weren't added for it."]}}